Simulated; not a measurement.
{"fragment": "Al(CH3)3", "formula": "AlC3H9", "covered_by": "Cl*, 8 in the cell, or 7.8 a nm²", "face": "IrAl(110)", "about": "Part of a network of reactions for the thermal atomic layer deposition of IrAl on itself. The slab was cut from the crystal at rev-vdW-DF2's lattice (a = 3.006 Å), and is 6.5 Å thick, with its lowest 50% of atoms held and Al and Ir outermost. In rev-vdW-DF2 it had the lowest surface energy, by only 1 to 3%, of 8 endings of 5 low-index faces that aren't polar, each in its smallest cell, at chemical potentials midway between those of the film's equilibria with its two neighbouring solids. In rev-vdW-DF2's tests of this slab with Cl, CO and an adatom, a finer k-mesh than the energies' moved an energy of adsorption by up to 0.04 eV (2.2%), a wider cell (where the site was the same) by 0.02 eV (1.0%), and more held layers by 0.08 eV (4.1%), where the percentages are of those energies' mean size.", "method": "Plane-wave PAW DFT in our DFT code. rev-vdW-DF2 made the structures and vibrations, from starts that learned potentials proposed, and r²SCAN+rVV10, optB88-vdW and RPBE are single points on those structures. optB88-vdW is close kin to rev-vdW-DF2, so their agreement shows little. RPBE has no dispersion, so it binds large fragments too weakly, to the slab and to each other. A star marks what is adsorbed. Energies are electronic, with no zero-point energy unless they say so. PET-MAD ran with D3 dispersion. The slab is Al32Ir32, with its lowest 32 atoms held, in a cell of 1.02 nm² by 25 Å, with a dipole correction. Its k-mesh is 2×2 shifted for structures and 3×3 for energies, which are extrapolated from a Gaussian smearing of 0.2 eV. Each energy had a search for lower electronic states. rev-vdW-DF2's also tested for a magnet, and the other methods have spin only where it found one. In a bond or a structure the slab's atoms are marked (s) and the layer's (l), and z is from the slab's highest atom under the layer alone. Atoms count as bonded within 1.22 times the sum of their covalent radii plus 0.1 Å, and hollows of different stacking aren't told apart. Wavenumbers are with the slab held still, so by the reduced mass the stretch of a bond to one of its atoms is too low, by up to about half where that atom is much the lighter. The layer is held still too, so the stretch of a heavy atom's bond to one of its light atoms can be several times too low. The layer's copies are spectators, and whatever the equation names is added to them. Every structure has that same count, which stay whole on the slab but are arranged anew, and its energy is taken against the layer alone, as its own search arranged it, which needn't be the lowest way. What is added can squeeze the spectators into the rest of a small cell, which can cost more than on a wide face at this coverage. Only a metal atom that is added, bare or in a complex, may bond to spectators, and not if one of its ligands is their like. Any other bond to one counts as another species, and so as another step. Whether such a layer would form, or last at a process's temperature, isn't tested here.", "the_layer_alone_in_rev-vdW-DF2": {"copies_by_their_bonds": {"Cl to 2 Al and 1 Ir": 8}}, "known_errors": ["Against 9 binding energies of H, O and small molecules on Ru, Rh and Ir, derived from measurements, the mean absolute error was 0.33 eV (29% of the mean size) in rev-vdW-DF2, 0.49 (43%) in r²SCAN+rVV10, 0.33 (29%) in optB88-vdW and 0.29 (25%) in RPBE. In rev-vdW-DF2, all of them were too strong. RPBE's error is mostly that of NH₃ and two alkanes, which it binds too weakly or not at all. In rev-vdW-DF2, 7 differences between them of over 0.2 eV (0.61 on average) were 25% off, and 100% had the right sign. So rev-vdW-DF2 missed our pass mark (0.2 eV and 25%, with differences under 50% off and 85% right in sign). Trends between faces are barely tested. No measured case had a halogen, a precursor or a large ligand, or was on Mo or a compound.", "In all 26 whole reactions that were checked against tabulated enthalpies (of metal halides, carbonyls and RuO₄), all four methods put the way from the gaseous precursor to the film too far uphill, by a mean 1.6 to 1.9 eV a molecule (47% to 57% of the mean size). Their spread doesn't show this error, and how it's shared among the steps is unknown.", "That check is of clean faces. Among spectators only two values were checked, water's binding among O on Ru and CO's barrier to burning among O on Rh (with 0.44 of a layer, against the measured 0.5), and the mean absolute error was 0.18 eV (20% of the mean size) in rev-vdW-DF2, 0.33 (37%) in r²SCAN+rVV10, 0.18 (21%) in optB88-vdW and 0.27 (30%) in RPBE. These are too few for a pass.", "A lower arrangement may exist. A fragment that is no step's reactant has seldom had such a start.", "Of 161 random states and tops on covered faces, a search twice as long from another seed found one lower by over 0.1 eV for 29 (18%), by 1.12 eV at most, and only a higher one for 25. It found one for 1 of the 2 that had none.", "In 14 random cases with no spin in the narrower cells, VASP's r²SCAN+rVV10 gave the saddles' heights over their two ends within 0.008 eV of this program's on average (1.0% of their mean size), and 0.04 eV at worst."], "search": "The learned potential PET-MAD relaxed 56 starts, and then 72 changes to the lowest. The starts brought the free molecule down onto the layer or into a hole in it, or took its poses from the clean face, so a lower form may lie behind a barrier. One more had DFT's state on the clean face, held while the spectators settled. Some were set aside, as it broke up (7 starts); a spectator rose out of contact with the slab (3 starts). Another learned potential relaxed the lowest again. DFT relaxed 6 of the proposed structures.", "reaction": "Al(CH3)3(g) → Al(CH3)3*", "its_energy_eV": {"covered": {"rev-vdW-DF2": -0.87, "r²SCAN+rVV10": -1.13, "optB88-vdW": -0.99, "RPBE": 0.37, "range": "1.50 eV, 179% of their mean size (0.26 eV without RPBE)", "signs": "differ, but only by RPBE's"}, "clean": {"rev-vdW-DF2": -1.81, "r²SCAN+rVV10": -2.07, "optB88-vdW": -1.77, "RPBE": -0.77}}, "rise_from_the_clean_face_eV": {"rev-vdW-DF2": 0.94, "r²SCAN+rVV10": 0.94, "optB88-vdW": 0.78, "RPBE": 1.14, "range": "0.36 eV, 38% of their mean size (0.16 eV without RPBE)", "signs": "agree"}, "in_rev-vdW-DF2": {"bonded": "C to 1 Ir; Al to a spectator's Cl", "bonded_on_the_clean_face": "Al to 2 Al and 2 Ir; C to 1 Ir", "bonds_to_the_slab_Å": {"C10–Ir(s)": [2.17]}, "own_bonds_Å": {"Al1–C2": 1.95, "Al1–C6": 1.95, "Al1–C10": 2.41}, "bader_charge_e": 0.53, "bader_charges_e": {"Al1": 2.27, "C2": -0.73, "C6": -0.73, "C10": -0.3}, "work_function_eV": {"the_layer_alone": 5.58, "with_it": 5.4}, "wavenumbers_cm-1": "33 60 71 101 115 155 158 181 223 245 281 336 480 570 597 610 679 700 721 784 973 1117 1191 1194 1393 1396 1399 1401 1403 1422 2869 2931 2935 2984 2995 3001 3023 3029 3055", "to_the_nearest_spectators_Å": ["Al1–Cl(l) 2.28", "H11–Cl(l) 2.56", "H12–Cl(l) 2.66"], "structure_Å": "Al1 0.00 0.00 3.77; C2 -1.53 0.89 4.61; H3 -1.26 1.92 4.90; H4 -1.81 0.35 5.52; H5 -2.42 0.94 3.97; C6 1.25 -1.14 4.74; H7 0.70 -1.94 5.26; H8 1.78 -0.56 5.51; H9 2.02 -1.63 4.11; C10 -0.74 -1.35 1.91; H11 -1.19 -2.22 2.39; H12 0.34 -1.33 2.15; H13 -1.31 -0.45 2.24; Ir(s) -0.93 -1.36 -0.25; Cl(l) 1.03 1.34 2.25; Cl(l) -1.96 -4.61 1.85; Cl(l) 1.44 -3.72 1.79"}, "notes": ["Al(CH3)3* is bound differently on the clean face (Al to 2 Al and 2 Ir; C to 1 Ir), so the two faces' values are of unlike states."], "doubts": ["Some of these results are doubtful; see the notes after them."], "notes_on_the_results": {"doubts": ["On PET-MAD 10 of 56 starts of Al(CH3)3* broke up, so it may split where it reaches the slab, as most of those starts put it in a ready hole in the layer. Its state is only the lowest that stayed whole.", "Al(CH3)3* on the clean face is 0.23 eV higher in rev-vdW-DF2 in the lowest pose found with no bond past the usual limit.", "In rev-vdW-DF2 1 of 4 starts of Al(CH3)3* on the clean face didn't stay as they were. The lowest of those became Al(CH3)2* + CH3*, 0.03 eV below the given state, which may be short-lived."]}, "run_times": ["a search for a fragment's layers with the learned potential PET-MAD (80 atoms): 2,032 s on 16 vCPUs (AMD EPYC).", "anneals by molecular dynamics, and relaxations with a learned potential, and not DFT (72 atoms): 93 s on one shared H100.", "relaxations with a learned potential, and not DFT, 2 runs (72 to 85 atoms): 1 to 2 s each on one shared H100.", "rev-vdW-DF2 relaxation of a slab in our DFT code, 10 runs (72 to 85 atoms): 51 to 366 s each on 16 vCPUs (AMD EPYC, Intel Xeon).", "rev-vdW-DF2 single point on a slab in our DFT code, with a search for lower electronic states, 4 runs (72 to 85 atoms): 19 to 353 s each on 16 vCPUs (AMD EPYC).", "a search for a fragment's poses with the learned potential PET-MAD (77 atoms): 707 s on 16 vCPUs (Intel Xeon).", "a search for a fragment's poses among spectators with the learned potential PET-MAD (85 atoms): 507 s on 16 vCPUs (AMD EPYC).", "a search for spectators' places around a held fragment with the learned potential PET-MAD (85 atoms): 106 s on 16 vCPUs (AMD EPYC).", "r²SCAN+rVV10 single point on a slab in our DFT code, with a search for lower electronic states, 2 runs (72 to 85 atoms): 133 to 221 s each on 16 vCPUs (AMD EPYC, Intel Xeon).", "optB88-vdW single point on a slab in our DFT code, with a search for lower electronic states, 2 runs (72 to 85 atoms): 43 to 60 s each on 16 vCPUs (AMD EPYC, Intel Xeon).", "RPBE single point on a slab in our DFT code, with a search for lower electronic states, 2 runs (72 to 85 atoms): 35 to 73 s each on 16 vCPUs (AMD EPYC, Intel Xeon).", "rev-vdW-DF2 force constants of an adsorbate by finite differences in our DFT code, 3 runs (85 atoms): 271 to 536 s each on 16 vCPUs (AMD EPYC, Intel Xeon)."]}